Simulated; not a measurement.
{"subject": "Diffusion of one Cu adatom on one layer of pseudomorphic Cu on Co(0001)", "series": ["Adatoms on one layer of pseudomorphic Cu on Co(0001), in which the adatom changes", "Cu adatoms on Co(0001), with a pseudomorphic cap beneath them, in which the cap changes"], "substrate": "The cell has Co₄₈Cu₁₆ and one adatom, in 10.06 × 10.06 Å at 60°, and is 22.0 Å high. It was cut from the hcp crystal (a = 2.516 Å in RPBE, and r²SCAN+rVV10's c/a of 1.626), with close-packed rows along x, and its lowest 32 atoms are held. The added element's arrangement is a chosen model, begun on the sites that continue the metal's own stacking, and wasn't compared with others, such as mixed, clustered or misfitted ones. In RPBE the slab's moments of over 0.3 μB are all parallel. The clean slab was relaxed in each semilocal method, also from one random shake, which found nothing lower by over 0.02 eV. No other reconstruction was tried, whatever the real face does.", "method": {"RPBE": "Plane-wave PAW in the DFT code, with a cutoff of 420 eV (the middle of a smooth one), 3 × 3 k-points centred on Γ, Gaussian smearing of 0.15 eV extrapolated to zero, and a dipole correction. Spin is collinear, with a free moment. Each site and saddle is converged to 0.03 eV/Å on DFT's own forces, and each saddle's DFT curvature along its path is negative or nearly zero, unless a doubt says otherwise. Forces had an SCF tolerance of 1e-6 eV an atom, which is looser than the default. Each energy had the default, and the program's search for lower electronic states. In a magnetic slab that search keeps the order of the slab's moments.", "r²SCAN+rVV10": "Converged in the same way at its own lattice constant (-2.1%), with a cutoff of 510 eV. Its points began at RPBE's, and it had no search of its own for other sites or paths.", "search": "The learned potential PET-OMat-S v1.0.0, corrected to this case's 9 RPBE points, proposed the structures. From 6 unlike places it found 2 sites and traced 1 path between sites, and 4 exchanges with one surface atom, of which DFT followed the lowest if it came within about 0.6 eV of the hops. Every energy here is DFT's, but which sites a saddle joins, and the stability of each point in other directions, rest on that corrected potential. An exchange that DFT didn't follow can still end far below the adatom's lowest site.", "left_out": "The energies have no zero-point or thermal part, and no spin–orbit coupling. The cell is neutral, and the surface has no defects but those named."}, "known_errors": ["No measurement on a strained, capped, alloyed or partly covered metal was compared. Against 87 measured barriers on flat faces, mostly of metals, r²SCAN+rVV10's median error is 26% (0.08 eV), more often too high than too low, which misses our mark of 20%. Between cases that share an adatom or a substrate and differ by over 0.1 eV, it has the right order in 169 of 186 pairs, with a mean error of 47% of the mean difference. The measurements have errors too, and those of different laboratories sometimes differ severalfold. On the 67 that all three have, the median errors are 25% in r²SCAN+rVV10, 26% in PBEsol and 19% in RPBE.", "Against 26 measured adsorption energies of metal atoms, nearly all on metals, r²SCAN+rVV10's median error is 26% (0.53 eV; always guessing the measured median gives 15%), and it binds too strongly in 21. That misses our mark of 10%.", "A harder search from other starts, begun on another potential, was made for 24 random cases of this sort. It changed none of 31 barriers by over 0.03 eV, and 2 more had a value in only one of the searches. Rearranged structures are only met by chance, and it met one over 0.1 eV below the usual search's lowest in 1 of those cases. In one its lowest site was 1.6 eV (20%) higher.", "In 15 random cases on flat metals, two more layers with a finer k-mesh and more vacuum changed barriers by a mean of 0.01 eV (2% of their mean size) and at most 0.03 eV, and adsorption energies by a mean of 0.04 eV (1% or less of their mean size) and at most 0.14 eV. In 1 case the larger cell gave no barrier. In one more the two cells' lowest sites were unlike structures, 2.8 eV apart.", "In 11 random cases on flat metals, a wider cell changed barriers by a mean of 0.01 eV (3% of their mean size) and at most 0.07 eV, and adsorption energies by a mean of 0.04 eV (1% of their mean size) and at most 0.11 eV. In one more the two cells' lowest sites were unlike structures, 1.1 eV apart."], "meanings": "An adsorption energy is from the clean slab and the free atom, and is negative where the atom binds. A barrier for hopping is the highest saddle on the lowest route that was found from the adatom's lowest site to a copy of it, less that site's energy. A structure counts as rearranged, and not as a site, if an atom of the slab has left its place, or if the adatom lies over 2 Å below where it would touch the slab from above (by covalent radii).", "energies_eV": {"barrier for hopping, in the easiest direction": {"RPBE": 0.042, "r²SCAN+rVV10": 0.045}, "adsorption energy": {"RPBE": -2.407, "r²SCAN+rVV10": -3.296}}, "rates_per_second": {"about": "At 25, 100, 250 and 400 °C, for crossing one copy of that saddle from the site that its barrier counts from, by transition-state theory with no tunnelling or recrossing. Every method takes RPBE's prefactors, which treat the adatom alone, on a held slab, as a quantum harmonic oscillator. The prefactors haven't been checked against measurements, and an error of 0.1 eV in a barrier changes a rate 49-fold at 25 °C and 5.6-fold at 400 °C.", "hopping, in the easiest direction": {"prefactor": "1.7e12, 1.7e12, 1.7e12, 1.7e12 (from vibrations of 2.3, 2.3 and 5.2 THz at the site, and 3.0 and 5.2 THz across the saddle)", "RPBE": "3.3e11, 4.6e11, 6.8e11, 8.3e11", "r²SCAN+rVV10": "3.0e11, 4.2e11, 6.3e11, 7.9e11"}}, "routes_in_RPBE": {"barrier for hopping, in the easiest direction": "Routes of this height span the whole plane. On the corrected potential one of them has 2 moves, of 1.5 and 1.5 Å, and advances by (-1.3, 2.2) Å."}, "sites_and_saddles_in_RPBE": {"lowest site": {"place": "an fcc hollow (above no atom of the second layer)", "nearest_neighbours_A": "2 Cu at 2.42, 1 Cu at 2.43", "height_over_the_clean_slab's_outermost_atom_A": 1.92, "most_displaced_atom_of_the_slab": "Cu, by 0.03 Å", "adatom's_Bader_charge_e": 0.05, "adatom's_Hirshfeld_moment_muB_along_the_top_layer's": -0.01, "change_in_the_work_function_eV": -0.4, "atoms_around_the_adatom_A": "Cu 0.00 0.00 0.00; Cu -1.27 0.73 -1.93; Cu 1.28 0.73 -1.93; Cu 0.00 -1.48 -1.93; Cu 0.00 2.90 -1.88; Cu -2.51 -1.45 -1.88; Cu 2.51 -1.45 -1.88"}, "saddle of the hop": {"energy_over_the_lowest_site_eV": 0.042, "place": "a bridge", "nearest_neighbours_A": "2 Cu at 2.37, 1 Cu at 2.78, 1 Cu at 2.83", "height_over_the_clean_slab's_outermost_atom_A": 1.91, "most_displaced_atom_of_the_slab": "Cu, by 0.11 Å", "adatom's_Bader_charge_e": 0.05, "adatom's_Hirshfeld_moment_muB_along_the_top_layer's": -0.01, "change_in_the_work_function_eV": -0.4, "adatom's_rough_share_of_the_motion_along_the_path": 0.98, "atoms_around_the_adatom_A": "Cu 0.00 0.00 0.00; Cu -1.30 -0.03 -1.98; Cu 1.31 -0.03 -1.98; Cu 0.00 2.11 -1.81; Cu 0.00 -2.17 -1.81; Cu -2.53 2.15 -1.89; Cu 2.53 2.15 -1.89; Cu -2.52 -2.22 -1.90; Cu 2.53 -2.22 -1.90; Co 0.00 0.70 -4.08"}, "other site 1": {"energy_over_the_lowest_site_eV": 0.011, "place": "an hcp hollow (above an atom of the second layer)", "nearest_neighbours_A": "3 Cu at 2.43", "height_over_the_clean_slab's_outermost_atom_A": 1.92, "most_displaced_atom_of_the_slab": "Cu, by 0.03 Å", "adatom's_Bader_charge_e": 0.05, "adatom's_Hirshfeld_moment_muB_along_the_top_layer's": -0.01, "change_in_the_work_function_eV": -0.4, "atoms_around_the_adatom_A": "Cu 0.00 0.00 0.00; Cu 0.00 1.47 -1.93; Cu -1.27 -0.74 -1.93; Cu 1.27 -0.74 -1.93; Cu -2.51 1.45 -1.89; Cu 2.52 1.45 -1.89; Cu 0.00 -2.91 -1.89; Co 0.00 0.00 -4.10"}}, "clean_surface": {"work_function_eV": {"RPBE": 4.74, "r²SCAN+rVV10": 5.11}, "top_layer's_d_band_centre_from_the_Fermi_level_eV": {"RPBE": {"Cu": -2.39}}, "largest_Hirshfeld_moment_of_an_atom_muB": {"RPBE": 1.82, "r²SCAN+rVV10": 1.88}}, "free_atom": {"moment_muB": {"RPBE": 1.0, "r²SCAN+rVV10": 1.0}}, "run_times": ["r²SCAN+rVV10 relaxation of a bulk metal in the DFT code (2 atoms): 14 s on 8 vCPUs (AMD EPYC).", "r²SCAN+rVV10 relaxation of a clean slab (64 atoms): 327 s on 16 vCPUs (AMD EPYC).", "RPBE relaxation of a bulk metal in the DFT code (2 atoms): 13 s on 8 vCPUs (AMD EPYC).", "RPBE relaxation of a clean slab, 2 runs (64 atoms): 25 to 167 s each on 16 vCPUs (AMD EPYC).", "search for sites and paths on the learned potential PET-OMat-S v1.0.0 (65 atoms): 163 s on 8 vCPUs (AMD EPYC).", "RPBE single points that steer the search in the DFT code, 3 runs (65 atoms): 54 to 126 s each on 16 vCPUs (AMD EPYC, Intel Xeon).", "search for sites and paths on the learned potential PET-OMat-S v1.0.0, corrected to the DFT points so far, 2 runs (65 atoms): 118 to 147 s each on 8 vCPUs (AMD EPYC).", "RPBE points that settle a minimum, and its search for lower states, in the DFT code, 2 runs (65 atoms): 279 to 296 s each on 16 vCPUs (AMD EPYC, Intel Xeon).", "RPBE points that settle a saddle, and its search for lower states, in the DFT code (65 atoms): 276 s on 16 vCPUs (Intel Xeon).", "RPBE single point of a clean slab, with the search for lower states, in the DFT code (64 atoms): 338 s on 16 vCPUs (AMD EPYC).", "RPBE states of a free atom in the DFT code (1 atoms): 11 s on 8 vCPUs (AMD EPYC).", "RPBE single points for the adatom's vibrations in the DFT code, 2 runs (65 atoms): 345 to 383 s each on 16 vCPUs (Intel Xeon).", "r²SCAN+rVV10 single point of a clean slab, with the search for lower states, in the DFT code (64 atoms): 433 s on 16 vCPUs (Intel Xeon).", "r²SCAN+rVV10 states of a free atom in the DFT code (1 atoms): 30 s on 8 vCPUs (AMD EPYC).", "r²SCAN+rVV10 points that settle a minimum, and its search for lower states, in the DFT code, 2 runs (65 atoms): 377 to 646 s each on 16 vCPUs (AMD EPYC, Intel Xeon).", "r²SCAN+rVV10 points that settle a saddle, and its search for lower states, in the DFT code (65 atoms): 877 s on 16 vCPUs (Intel Xeon)."]}